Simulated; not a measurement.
{"formula": "Nd2Zr2O7", "space_group": "Fd-3m", "property": "sound speeds, the Debye temperature, and rough estimates of the thermal conductivity", "method": {"name": "Christoffel's equation for sound, starting from the crystal as relaxed in r²SCAN+D4", "program": "dft", "run_in": "r²SCAN+D4", "by_quantity": ["Debye temperature, longitudinal speed of sound, transverse speed of sound: r²SCAN+D4, from the elastic constants"], "in_general": "The elastic constants, from strained cells in the ground state's own method, give the speeds and the Debye temperature. Cahill's model gives the conductivity of a glass, and Slack's formula a rough one for the crystal, with no scattering calculated and the anharmonicity guessed from Poisson's ratio. In our test on 51 measured crystals, with r²SCAN's elastic constants, Slack's was typically off by a factor of 2.6, either way. The ground state's own program gives the stresses. Our own scripts fit the elastic constants to them, and apply the published formulas.", "caveats": ["Our PAW files hold the 4f electrons of Nd in the core, as those of a trivalent ion, so its 4f moments and levels are left out unless a method treats that shell by name."]}, "structure": {"origin_choice": 2, "cell": {"a": 10.689}, "sites": [["Nd", "16c", 0, 0, 0], ["Zr", "16d", 0.5, 0.5, 0.5], ["O", "8a", 0.125, 0.125, 0.125], ["O", "48f", 0.4156, 0.125, 0.125]], "relaxed_in": "r²SCAN+D4", "starting_structure": "a measured one from the Crystallography Open Database"}, "values": {"longitudinal_sound_speed_of_a_polycrystal_in_km/s": 6.93, "shear_sound_speed_of_a_polycrystal_in_km/s": 3.88, "Debye_mean_of_the_sound_speeds_in_km/s": 4.32, "highest_sound_speed_in_any_direction_in_km/s": 6.95, "lowest_sound_speed_in_any_direction_in_km/s": 3.83, "acoustic_impedance_of_a_polycrystal_in_MRayl": 43.9, "Debye_temperature_from_the_elastic_constants_in_K": 535, "least_lattice_thermal_conductivity_at_300_K_by_Cahill's_model_in_W/(m_K)": 1.16, "lattice_thermal_conductivity_at_300_K_by_Slack's_formula_in_W/(m_K)": 10.1}, "notes_on_the_results": {"notes": ["Sound, from the elastic constants by the DFT code's r²SCAN+D4: in a polycrystal 6.93 km/s lengthwise and 3.88 in shear, from a bulk modulus of 177 GPa, a shear modulus of 95.4 GPa and a density of 6.34 g/cm³. Its acoustic impedance is 43.9 MRayl.", "The three waves' speeds in km/s are 6.90, 3.91 and 3.91 along a. Over all directions they range from 3.83 to 6.95.", "Debye temperature: 535 K, from a mean speed of 4.32 km/s, which is over the single crystal's directions and weights the slowest waves most.", "Cahill's model gives 1.16 W/(m K) at 300 K for the conductivity that its lattice would have as a glass, which is roughly the least that it could have.", "Slack's formula gives 10 W/(m K) at 300 K, for 22 atoms in the primitive cell and a Grüneisen parameter of 1.61, which is only guessed from Poisson's ratio, 0.27. No scattering of phonons was calculated.", "A scan of these strained cells with the program dftd4 found no sharp step in D4."]}, "run_times": {"this_calculation": ["r²SCAN+D4 relaxation in a fixed cell for the elastic constants, 2 runs (22 atoms, 4×4×4 k-mesh, 3 steps): 17 to 37 s each on 16 vCPUs.", "r²SCAN+D4 relaxation in a fixed cell for the elastic constants (22 atoms, 4×4×4 k-mesh, 2 steps): 16 s on 4 vCPUs (AMD EPYC).", "dftd4, D4 dispersion coefficients under strain (22 atoms): 1 s on 4 vCPUs (AMD EPYC).", "Together these used 16 vCPU-minutes."]}}